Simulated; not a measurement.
{"formula": "Sr4NTe2", "space_group": "I4/mmm", "property": "plasma frequency and Fermi velocity", "method": {"name": "r²SCAN+rVV10", "program": "The DFT code and BoltzTraP2 26.3.1", "known_error": "In our tests on 28 metals, its plasma frequencies missed the measured ones by 13% in the median and were mostly too high, most of all in the magnets Fe and FeSn, at 1.7 and 2.6 times the measured."}, "notes": ["BoltzTraP2 interpolated the bands from 244 irreducible k-points. The sums over the Fermi surface are at 300 K, without spin–orbit coupling. The plasma frequency is Drude's, unscreened. All electrons are taken to have one mean free path λ, which isn't calculated. Correlations that make electrons heavier are left out."], "values": {"plasma_frequency_eV": 2.56, "rms_fermi_velocity_1e5_m_per_s": 4.43, "resistivity_times_mean_free_path_1e-16_ohm_m2": 35.9, "lowest_plasma_frequency_eV": 1.44, "highest_plasma_frequency_eV": 2.96, "resistivity_times_mean_free_path_along_best_axis_1e-16_ohm_m2": 27.4, "resistivity_times_mean_free_path_along_worst_axis_1e-16_ohm_m2": 93.9}, "structure": {"cell": {"a": 5.111, "c": 16.525}, "sites": [["Sr", "4c", 0, 0.5, 0], ["Sr", "4e", 0, 0, 0.1582], ["N", "2a", 0, 0, 0], ["Te", "4e", 0, 0, 0.3598]], "relaxed_in": "r²SCAN+rVV10", "starting_structure": "a calculated one from the Alexandria database"}, "ground_state": {"method": "r²SCAN+rVV10", "program": "dft", "energy_above_hull_meV_per_atom": 102, "magnetic_order": "none"}, "notes_on_the_results": {"notes": ["The plasma frequency is 2.96 eV in the ab plane and 1.44 along c, with a root mean square of 2.56. On their own k-mesh, these sums have 0.39 states per eV and atom at the Fermi level.", "The resistivity times λ is 27.4 × 10⁻¹⁶ Ω m² in the ab plane and 93.9 along c, with a harmonic mean of 35.9."]}, "run_times": {"this_property": ["r²SCAN+rVV10 single point with band energies (7 atoms, 243 k-points, bands at 46 k-points): 21 s on 4 vCPUs (Intel Xeon).", "r²SCAN+rVV10 single point with band energies, 4 runs (7 atoms, 243 k-points): from 12 s (bands at 100 k-points) to 32 s (bands at 320 k-points) on 16 vCPUs (Intel Xeon), summing to 82 s.", "BoltzTraP2, band interpolation and Boltzmann transport, 3 runs (7 atoms, 7 bands): from 3 s (46 irreducible k-points) to 5 s (244 irreducible k-points) on 4 vCPUs (AMD EPYC), summing to 12 s.", "Together these used 24 vCPU-minutes."]}}